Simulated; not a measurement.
{"formula": "Cs2LiPuF6", "space_group": "Fm-3m", "property": "relaxed structure and formation energy", "method": {"name": "r²SCAN", "program": "dft", "known_error": "On compounds of Pa to Cm in our tests, with or without rVV10, it missed over 50 measured formation enthalpies by 0.07 to 0.08 eV per atom and 147 volumes by 2.2% on average."}, "notes": ["A learned potential took the relaxation's first steps, and DFT finished it. No distortion of lower symmetry was looked for, except any that an order of spins or orbitals brings, so the crystal may be unstable against one.", "The values with spin–orbit coupling rest on a further run, with no atom moved and the spins started along c. All the others leave it out. With Pa to Cm we haven't tested the coupling's effect on the formation energy against measurement, and it can differ much between functionals and between programs.", "The hull is built from a list of measured and predicted phases of these elements, in the same method. Most of those were relaxed by a learned potential and then loosely by DFT, which in a few left the potential's cell as it was.", "In our tests the cohesive energies of Th to Cm missed by up to 1 eV per atom.", "The density takes Pu's mass number as 244.", "The formation energy is relative to bcc Cs, bcc Li, distorted δ-Pu (not its usual form, antiferromagnetic in r²SCAN, unlike the real metal) and F₂ molecules.", "Our list of phases has no other structure of this formula, so none was compared.", "A partly filled 5f shell has several states in r²SCAN, and a calculation can end in one that is up to 0.1 eV per atom above the lowest, with another gap and another ranking of the magnetic orders.", "The moments on plutonium are the spins alone, without the orbital moment, which opposes the spin and is usually as large or larger. The real moments on plutonium, and their order, may be quite different, or they may vanish. With five 5f electrons plutonium's real moment is about 1 μB at most, and with six it is zero, so a larger spin here doesn't mean a larger real moment.", "Plutonium has no stable isotope, so this crystal is radioactive.", "With spin–orbit coupling a gap in r²SCAN is usually too narrow, so it needn't be nearer the real one than the gap without.", "r²SCAN can choose the wrong magnetic order, or give one to a crystal that really has none."], "caution": "Some of these results are doubtful; see the notes after them.", "values": {"formation_energy_eV_per_atom": -3.432, "energy_above_hull_meV_per_atom": 54, "cohesive_energy_eV_per_atom": 4.58, "band_gap_eV": 1.42, "gap_is_direct": true, "least_direct_gap_eV": 1.42, "density_g_per_cm3": 5.9, "volume_Å3_per_atom": 17.74, "magnetic_order": "ferromagnetic", "kind_of_order_is_decided_in_this_method": false, "net_moment_μB_per_formula_unit": 5.0, "formation_energy_with_spin_orbit_eV_per_atom": -3.419, "band_gap_with_spin_orbit_eV": 1.14, "dimensions_of_bonding": 3, "is_polar": false, "nearest_neighbours_Å": {"Li–F": 2.17, "Pu–F": 2.29, "Cs–F": 3.15}, "neighbours": {"Cs": "12 F at 3.15 Å [CsF₁₂ cuboctahedron]", "Li": "6 F at 2.17 Å [LiF₆ octahedron]", "Pu": "6 F at 2.29 Å [PuF₆ octahedron]", "F": "1 Li at 2.17 Å, 1 Pu at 2.29 Å and 4 Cs at 3.15 Å"}, "shortest_distances_of_other_pairs_Å": {"Cs–Li": 3.86, "Cs–Pu": 3.86}, "lowest_mixture_of_other_formulas": [{"formula": "Cs2PuF5", "space_group": "Pnma", "share_of_atoms": 0.8, "formation_energy_eV_per_atom": -3.565, "structure_is_from": "Alexandria"}, {"formula": "LiF", "space_group": "Fm-3m", "share_of_atoms": 0.2, "formation_energy_eV_per_atom": -3.171, "structure_is_from": "the Materials Project"}], "energy_above_that_mixture_meV_per_atom": 54}, "structure": {"cell": {"a": 8.92}, "sites": [["Cs", "8c", 0.25, 0.25, 0.25], ["Li", "4a", 0, 0, 0], ["Pu", "4b", 0.5, 0.5, 0.5], ["F", "24e", 0.2429, 0, 0]], "relaxed_in": "r²SCAN", "before_relaxation": {"source": "a calculated one from the Alexandria database", "space_group": "Fm-3m", "cell": {"a": 9.058}, "sites": [["Cs", "8c", 0.25, 0.25, 0.25], ["Li", "4a", 0, 0, 0], ["Pu", "4b", 0.5, 0.5, 0.5], ["F", "24e", 0.246, 0, 0]]}}, "notes_on_the_results": {"notes": ["The lowest orders that were compared lie within 1 meV per magnetic atom of each other, so in this method the crystal would order only below about 10 K, if at all, unless other pairs of spins couple more strongly.", "Through its 6 F, Li shares corners with 6 Pu. Through its 6 F, Pu shares corners with 6 Li. That count leaves out Cs.", "The magnetic order is undecided, since the lowest states are too close to rank with confidence.", "A distortion to a lower symmetry strains the crystal by up to 0.4% and shifts atoms by up to 0.04 Å, which is averaged out in the structure that is given. Before that averaging, Pu has 6 F (4 at 2.28 and 2 at 2.33 Å).", "The band gap is direct, at X. Both edges of the gap belong to the majority spin. The valence bands are as high at W, to within 0.01 eV. r²SCAN puts the filled 5f levels of plutonium too high and the empty ones too low, so the real gap may be much wider than r²SCAN's, as it was by 1.5 to 2 eV in our tests of three dioxides.", "A run with spin–orbit coupling can settle in several states, so it was started both afresh and from the saved density of a run without the coupling. The start from the density gives the values with the coupling, since it ended 25 meV per Pu atom below the fresh start, which had a gap of 1.16 eV. These starts can't rule out a still lower state. Each run that read the density was on the DFT code, and its time includes a repeat of the run that saved it."]}, "run_times": {"relaxation_and_ground_state": ["The learned potential PET-OMat, first guess at the structure, which DFT may not use (10 atoms): 10 s on 4 vCPUs (AMD EPYC).", "r²SCAN single point, 12 runs (spin-polarised): from 13 s (10 atoms, 5×5×5 k-mesh, light settings) to 34 s (20 atoms, 64 k-points, light settings) on 4 vCPUs (Intel Xeon), summing to 4.3 min.", "r²SCAN single point, 5 runs (20 atoms, spin-polarised): from 16 s (64 k-points, light settings) to 33 s (108 k-points, light settings) on 16 vCPUs (Intel Xeon), summing to 2.0 min.", "r²SCAN relaxation, 2 runs (spin-polarised): 25 s (10 atoms, 6×6×6 k-mesh, 4 steps) and 4.0 min (20 atoms, 108 k-points, 5 steps) on 16 vCPUs (Intel Xeon).", "r²SCAN relaxation (10 atoms, 75 k-points, spin-polarised, 11 steps): 95 s on 4 vCPUs (Intel Xeon).", "r²SCAN single point with band energies, 2 runs (10 atoms, 6×6×6 k-mesh, spin-polarised): 18 s (bands at 61 k-points) and 21 s (bands at 44 k-points) on 16 vCPUs (Intel Xeon).", "r²SCAN single point with band energies (10 atoms, 75 k-points, bands at 15 k-points, spin-polarised): 16 s on 4 vCPUs (Intel Xeon).", "r²SCAN+SOC single point with band energies, 2 runs (10 atoms, 75 k-points): 65 s (bands at 15 k-points) and 2.2 min (with a search for the band edges over many further k-points) on 16 vCPUs (Intel Xeon).", "r²SCAN+SOC single point with band energies, 2 runs (10 atoms, 75 k-points): 3.1 min (with a search for the band edges over many further k-points) and 4.4 min (bands at 15 k-points) on 4 vCPUs (Intel Xeon).", "Together these used 3.7 vCPU-hours."]}}